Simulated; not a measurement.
{"formula": "FePt2", "space_group": "P-62m", "property": "optical response and colour of a metal", "method": {"name": "r²SCAN", "program": "dft", "known_error": "In our tests on 21 metals, its reflectance near 633 nm missed the measured one by 4 percentage points in the median, but by 19 to 28 in copper, TiN and AuAl₂, and in an earlier test by 38 in VN."}, "notes": ["The spectrum is that of independent particles, without local fields or spin–orbit coupling. The free electrons' damping isn't calculated, but taken as 0.1 eV. The transitions between bands are smeared by 0.1 eV, and their lifetimes, which would smooth peaks and dips, are left out.", "A reflectance is a flat surface's at normal incidence, and the colour is that of its mirror reflection in daylight. They and ε are means over polarisations. The film is free-standing and has that mean ε, and the sunlight is AM1.5G. The sphere is far smaller than the wavelength, and a value for a range is a mean over photon energy. The dip is the lowest clear local minimum from 390 to 750 nm, and its place is only rough.", "These are the figures of the magnetic order that is given, and can change much with that order. The plasma energy and colour can be far off if the moments are false.", "The lowest plasmon is taken as the first energy at which ε₁ rises through zero with an ε₂ under 2, or under 5 if that zero is sharp.", "The remaining notes are on the crystal's structure and ground state.", "r²SCAN puts the magnetic metals Cr, Fe and Co too low in energy beside many of their compounds, so one that has been made can seem unstable, most of all where that element is among its competing phases.", "r²SCAN can give a metal moments that are too large, or that the real one lacks, and can choose the wrong order."], "caution": "The crystal's structure or ground state is in some doubt; see the notes after the results.", "structure": {"cell": {"a": 7.39, "c": 2.751}, "sites": [["Fe", "1a", 0, 0, 0], ["Fe", "2d", "1/3", "2/3", 0.5], ["Pt", "3f", 0.366, 0, 0], ["Pt", "3g", 0.7031, 0, 0.5]], "relaxed_in": "r²SCAN", "starting_structure": "a calculated one from the Alexandria database"}, "values": {"unscreened_plasma_energy_of_free_electrons_eV": 5.53, "least_unscreened_plasma_energy_over_polarisations_eV": 4.21, "polarisation_of_plasmon_and_onset": "along c", "lowest_plasmon_eV": null, "interband_onset_eV": null, "reflectance_percent": {"450 nm": 56, "550 nm": 56, "633 nm": 60, "650 nm": 60}, "permittivity_at_633_nm": {"ε1": -2.4, "ε2": 27}, "dip_in_reflectance": {"wavelength_nm": 500, "reflectance_percent": 53}, "interband_ε2": {"0.5 eV": 43, "0.75 eV": 43, "1 eV": 36, "1.25 eV": 31, "1.5 eV": 29, "2 eV": 25, "3 eV": 24, "5 eV": 6.5}, "plasmonic_quality_−ε1/ε2_at_633_nm": 0.09, "colour_CIELAB": {"L*": 80, "a*": 4, "b*": 1, "C*": 4}, "sunlight_absorbed_by_an_opaque_piece_percent": 37, "daylight_through_a_10_nm_film_percent": 20, "width_of_hyperbolic_range_eV": 0.0, "absorption_of_a_small_sphere_in_water_um2_per_um3": {"400 to 700 nm": 11, "700 to 1350 nm": 4.2}, "mean_interband_ε2_from_800_to_2500_nm": 36}, "ground_state": {"method": "r²SCAN", "program": "dft", "energy_above_hull_meV_per_atom": 41, "magnetic_order": "ferromagnetic"}, "notes_on_the_results": {"notes": ["The free electrons' plasma energy is 5.53 eV (4.2 across c and 7.5 along c). The plasmon is given for light polarised along c, where the crystal conducts best. That polarisation's ε₁ first rises through zero at 6.55 eV, but with an ε₂ of 4.1 that is too damped to count as a plasmon. With such a loss a zero counts only if its width is under a fifth of its energy, and this one's width is 2.62 eV. That polarisation has no plasmon up to 24 eV.", "Up to 8 eV, the mean ε₂ of the transitions between bands has a local peak of 24 at 2.8 eV. For light polarised along c, the ε₂ of the transitions between bands is already over 1 at 0.3 eV, the lowest energy that is looked at, so no onset is given.", "At 633 nm, depending on the polarisation, it reflects 59% across c and 62% along c, a contrast of 2 points by the unrounded values.", "The absorption of a small sphere of it in water has no strong, clear peak between 0.5 and 5 eV, but rises to 82 μm² per μm³ by 5 eV. The sphere's plasmon needs ε₁ near −3.5 and a small ε₂.", "From 0.62 eV to 1.88 eV, ε₁ is negative for one polarisation and positive for another, and that is the widest of several such stretches. But to count as hyperbolic it has to be larger in size than ε₂ in both, and no such range is 0.05 eV wide. Within that stretch it comes nearest at 0.72 eV, where ε is 11 + 54i across c and −99 + 41i along c.", "The remaining notes are on the crystal's structure and ground state.", "Another structure of this formula, one from Alexandria in space group I4/mmm, lies 37 meV per atom below the crystal."]}, "run_times": {"this_property": ["r²SCAN single point with independent-particle optics (9 atoms, 882 k-points, 174 bands, k·p interpolation between the k-points, spin-polarised): 7.8 min on 4 vCPUs (Intel Xeon)."]}}